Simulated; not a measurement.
{"material": "amorphous Ge₂₉Sb₁₉Se₂₉Te₂₃", "nominal_atomic_percent": {"Ge": 29.0, "Sb": 19.0, "Se": 29.0, "Te": 23.0}, "how_its_cells_were_made": "A learned potential (a NEP) cooled 6 melts of about 100 atoms (starting temperature 1200 K) at 0.7 to 2.1 K/ps, under 0.3 GPa, and another, PET-MAD, annealed them. VASP, in r²SCAN+rVV10 without spin, then relaxed each glass's atoms and volume at 0 K. The melts were cooled under a load, which was chosen to bring six trial glasses near their measured densities. So fast a quench leaves more disorder than a real glass has, and the composition may really crystallise or unmix.", "cell": "Number 2 of 6. One cell's values scatter about the glass's.", "atoms_in_the_cell": {"Ge": 30, "Sb": 20, "Se": 30, "Te": 24}, "structure": {"method": "A learned potential's quench, last relaxed in r²SCAN+rVV10 by our DFT code.", "cubic_cell_side_angstrom": 14.764, "positions_angstrom": {"Ge": [[12.38, 4.92, 6.64], [11.16, 14.03, 6.43], [2.46, 7.11, 8.48], [10.36, 8.24, 5.0], [0.16, 10.19, 3.4], [13.52, 13.28, 9.57], [13.4, 14.11, 11.95], [10.98, 6.12, 3.9], [11.82, 11.4, 8.91], [11.7, 0.83, 1.55], [12.07, 12.79, 13.71], [7.28, 3.73, 14.73], [7.82, 5.04, 2.2], [3.99, 2.04, 13.86], [0.72, 10.67, 7.81], [1.0, 4.48, 14.17], [0.91, 3.8, 5.86], [3.19, 9.42, 2.43], [11.81, 9.12, 1.37], [12.53, 7.05, 8.11], [1.81, 10.8, 5.31], [5.77, 0.81, 12.23], [1.64, 0.98, 10.37], [5.19, 1.83, 8.62], [8.43, 4.88, 12.84], [8.38, 13.86, 2.22], [4.68, 3.35, 2.69], [3.51, 5.42, 12.04], [10.63, 1.9, 12.67], [0.8, 3.41, 1.77]], "Sb": [[8.13, 7.72, 1.7], [0.26, 0.23, 6.24], [7.26, 12.72, 10.48], [9.48, 3.77, 3.88], [5.96, 7.67, 11.89], [10.01, 0.76, 10.28], [2.34, 11.86, 11.27], [6.45, 0.49, 5.39], [1.82, 6.09, 4.8], [10.8, 9.21, 12.73], [5.49, 9.79, 13.87], [3.06, 12.1, 1.71], [6.71, 5.32, 9.06], [5.71, 9.52, 8.11], [10.1, 14.64, 14.47], [10.1, 2.89, 8.17], [14.75, 7.13, 11.9], [6.27, 12.35, 4.8], [2.45, 2.03, 7.1], [14.75, 14.58, 2.67]], "Se": [[13.26, 6.08, 4.55], [7.35, 0.64, 9.98], [8.81, 4.88, 10.5], [12.21, 14.18, 3.4], [7.69, 3.66, 7.31], [5.98, 5.19, 3.69], [3.56, 9.19, 4.78], [4.92, 4.19, 14.66], [1.02, 8.34, 2.11], [12.38, 7.27, 10.46], [8.09, 7.21, 13.37], [13.85, 4.88, 12.81], [5.12, 3.65, 10.27], [12.87, 1.68, 11.67], [7.31, 1.21, 3.05], [3.66, 8.87, 9.64], [10.81, 6.83, 1.55], [2.31, 3.16, 12.46], [5.92, 13.13, 12.71], [2.72, 12.79, 4.27], [14.43, 4.35, 7.81], [9.74, 1.3, 6.16], [2.73, 4.98, 2.57], [1.69, 5.6, 10.18], [4.03, 0.31, 10.27], [9.97, 12.92, 8.27], [2.14, 6.58, 13.9], [13.86, 0.98, 0.51], [7.64, 1.47, 14.0], [10.7, 4.3, 13.18]], "Te": [[13.29, 11.53, 6.45], [1.33, 13.47, 8.8], [0.09, 11.93, 1.36], [14.72, 10.45, 10.8], [2.48, 1.36, 1.22], [11.38, 3.35, 1.89], [1.29, 14.15, 12.69], [13.9, 2.35, 4.58], [3.93, 5.8, 6.76], [0.3, 8.03, 7.2], [6.22, 12.16, 1.97], [10.63, 11.82, 11.65], [12.27, 10.11, 3.88], [2.73, 10.19, 13.67], [9.11, 12.63, 4.54], [7.91, 8.66, 4.41], [7.53, 9.46, 10.32], [10.46, 8.61, 7.53], [9.79, 10.47, 0.33], [3.79, 1.4, 4.71], [13.4, 9.27, 13.92], [5.42, 12.31, 8.26], [5.0, 7.89, 1.19], [12.99, 0.77, 8.11]]}}, "density": {"method": "The volume that VASP's r²SCAN+rVV10 gave after the learned potential's quench.", "known_error": "It was about 4% under the measured density in 32 chalcogenide glasses and films.", "g_per_cm3": 5.18}, "thermal_conductivity": {"method": "Calculated by the harmonic theory of Allen and Feldman, in r²SCAN+rVV10 without spin, by our plane-wave PAW DFT code. That relaxed the cell's atoms again at its volume, to 0.003 eV/Å, and found its force constants by perturbation theory, at 300 eV and Γ. They were interpolated to 4×4×4 wavevectors. The long-ranged forces of the Born charges are left out in this cell, where the filled and empty levels at that k-point, which may be a defect's, lie within 0.5 eV, and the levels there are smeared by 0.05 eV. A mode's diffusivity sums its couplings to the others by the heat flux, and we gave that sum's delta function a Gaussian's standard deviation of 0.32 meV, which is four spacings of the lower half of the modes. The modes have Bose–Einstein statistics, and the structure is frozen at every temperature. Anharmonicity, the long free paths of sound waves, any electrons' heat and a film's interfaces are left out.", "known_error": "It usually reads low, and it failed its check on changes. For about 35 chalcogenide glasses and films at room temperature, it gave a median of about 0.75 of the measured value, and 0.6 to 1.15 for eight in ten. Most bulk selenides read about 0.7, as did Ge₂Sb₂Te₅, the best-measured film, while one laboratory's films and two Te-rich glasses mostly read high. It followed the changes among bulk Ge–Ga–Se glasses, but among like tellurides it did worse than assuming none. Other temperatures are unchecked, and many such glasses soften or crystallise below 600 K.", "at_300_k_w_per_m_k": 0.157, "along_x_y_and_z_at_300_k_w_per_m_k": [0.158, 0.145, 0.168], "by_temperature_w_per_m_k": {"100 K": 0.145, "150 K": 0.152, "200 K": 0.155, "250 K": 0.156, "300 K": 0.157, "400 K": 0.158, "500 K": 0.158, "600 K": 0.158}}, "notes_on_the_results": {"remarks": ["1 of the 6 melts showed Bragg peaks at first, and ended amorphous only when cooled again, faster."]}, "run_times": ["r²SCAN+rVV10 relaxation, perturbation theory and Allen–Feldman sums in our DFT code (104 atoms): 2,991 s on 16 vCPUs (AMD EPYC)."]}